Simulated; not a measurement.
{"formula": "Cs4AmO5", "space_group": "I4", "property": "altermagnetism and spin splitting", "method": {"name": "r²SCAN", "program": "dft", "known_error": "Its classing of a given order agreed with a second analysis for all 137 antiferromagnets in our tests, so it is as sure as the calculated order and structure."}, "notes": ["These values belong to the calculated collinear order, which may well not be the real one, and another order would have others.", "The values leave out spin–orbit coupling.", "The remaining notes are on the crystal's structure and ground state.", "Nearly all the compounds of Am from which the hull is built are copies of like elements' compounds, so a missing competing phase is likelier than usual.", "A partly filled 5f shell has several states in r²SCAN, and a calculation can end in one that is up to 0.1 eV per atom above the lowest, with another gap and another ranking of the magnetic orders. In our tests against measurement, r²SCAN bound trivalent americium too weakly, by about 0.8 eV for each Am atom, and tetravalent by 0.4. So it can make americium divalent where it really isn't.", "The moments on americium are the spins alone, without the orbital moment, which opposes the spin and is usually as large or larger. The real moments on americium, and their order, may be quite different, or they may vanish.", "r²SCAN puts the filled 5f levels of americium too high and the empty ones too low, so the real gap may be much wider than r²SCAN's, as it was by 1.5 to 2 eV in our tests of three dioxides.", "r²SCAN can choose the wrong magnetic order, or give one to a crystal that really has none."], "caution": "The crystal's structure or ground state is in some doubt; see the notes after the results.", "structure": {"cell": {"a": 9.079, "c": 5.782}, "sites": [["Cs", "8c", 0.095, 0.2978, 0], ["Am", "2a", 0, 0, 0.4794], ["O", "2a", 0, 0, 0.1107], ["O", "8c", 0.0735, 0.2061, 0.4956]], "relaxed_in": "r²SCAN", "starting_structure": "a guess, made by putting other elements into another crystal's structure, with its cell estimated from like compounds, by learned potentials and a fit to DFT's volumes"}, "values": {"is_altermagnet": false, "largest_spin_moment_within_a_sphere_μB": 3.09}, "ground_state": {"method": "r²SCAN", "program": "dft", "energy_above_hull_meV_per_atom": 30, "magnetic_order": "antiferromagnetic"}, "notes_on_the_results": {"notes": ["In the calculated order, spins are opposed in all of the Am–Am pairs at 5.78 Å and in half at 7.04 Å. The real crystal's pattern can be another.", "It isn't an altermagnet, since a translation takes one spin's atoms to the other's, which makes the two spins' bands the same at every k-point. None of the orders that were searched is one.", "The remaining notes are on the crystal's structure and ground state.", "The crystal lies 30 meV per atom above another structure of this formula, one built by analogy with a form of K₄UO₅, in space group P-1."]}}